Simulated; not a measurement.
{"material": "amorphous B₄₄H₃₀N₂₆ at 2.040 g/cm³", "family": "covalent amorphous films", "design": {"base": "B", "second": "N", "second_percent": 26, "third": "H", "third_percent": 30, "fourth": null, "fourth_percent": 0, "packing": 77}, "nominal_atomic_percent": {"B": 44.0, "H": 30.0, "N": 26.0}, "method": "One cell of this glass, which learned potentials quenched from the melt and DFT then relaxed. One cell's values scatter about the glass's. Springs hindered gas molecules from forming while it was hot, and where there is Si they also hinder any O from bonding to C or H. The density is an input. So fast a quench leaves far more dangling bonds than a real film has, and the composition may really crystallise or unmix. VASP then calculated the cells in r²SCAN+rVV10 at one k-point, without spin. A cell counts as relaxed if no force is over 0.15 eV/Å. A learned potential proposes how the ions follow a strain or a field, and directions in which it slides are pinned. That can leave one cell's modulus a fifth too high. The moduli are Voigt's averages, an upper bound. Neighbours are counted within 0.4 Å of the sum of their covalent radii but not across four-membered rings, and their means are over the atoms other than hydrogen. The mean bond length averages each kind of bond's median, and leaves out bonds to hydrogen. The formation energy is from the elements' crystals and molecules, whose runs had their own cutoff and k-meshes, with no correction. The electrons' responses are plain r²SCAN's. The spectrum is of independent electrons on a finer mesh, with the empty bands raised by HSE06's shift. The index is at 633 nm, from ε∞ in a finite field, with that spectrum's dispersion. A defect's absorption can pull a cell's index below √ε∞.", "check_against_measurements": {"summary": "Against measurements on deposited films, at their measured densities, this method's mean error, and its root-mean-square error in a change, were: Young's modulus 15% high and 31% (9 cases, and 4 with no value); index 31% high and 76% (10 cases, and 7 with no value); dielectric constant κ 4% low and 23% (13 cases, and 1 with no value). Over amorphous materials of all sorts, they were 1% high and 2% for 50 bond lengths, and 1% high and 13% for 53 coordination numbers. The index did no better than predicting no change. No formation energy or thermal conductivity was compared.", "properties": {"Young's modulus": {"bar": "missed, with an error in a change of 31%, against a bar of 22% and 143% for predicting no change", "least_change_taken_as_resolved": "37%"}, "dielectric constant κ": {"bar": "missed, with an error in a change of 23%, against a bar of 15% and 40% for predicting no change", "least_change_taken_as_resolved": "27%"}, "mean bond length": {"bar": "missed, with an error in a change of 2.7% among films, against a bar of 2% and 22% for predicting no change", "least_change_taken_as_resolved": "4%"}, "mean coordination number": {"bar": "missed, with an error in a change of 13% (15% among films), against a bar of 10% and 69% for predicting no change", "least_change_taken_as_resolved": "17%"}}, "failed": {"refractive index": "an error in a change of 76%, against a bar of 3.5% and 18% for predicting no change"}}, "atoms_in_the_cell": {"B": 55, "H": 38, "N": 33}, "density_g_per_cm3": 2.04, "youngs_modulus_gpa": 159.815, "mean_coordination": 3.977, "mean_bond_length_angstrom": 1.581, "formation_energy_ev_per_atom": -0.463, "pressure_gpa": 5.573, "bulk_modulus_gpa": 124.689, "shear_modulus_gpa": 62.118, "hse06_gap_between_levels_at_gamma_ev": 1.224, "failures": ["It gave no response to a field. Its ε∞ was very uneven or far too large, as a level in the gap can make it, and is left out."], "structure_from_the_learned_potential": {"cubic_cell_side_angstrom": 9.624, "positions_angstrom": {"B": [[7.617, 6.029, 1.542], [6.377, 8.088, 4.931], [9.305, 5.527, 4.76], [1.485, 5.97, 7.042], [6.918, 1.497, 3.224], [9.288, 3.02, 3.516], [0.534, 4.638, 6.128], [8.207, 6.985, 6.264], [5.268, 3.366, 6.578], [8.23, 3.376, 0.764], [6.406, 4.084, 8.761], [1.825, 3.653, 5.22], [2.297, 5.022, 3.712], [7.708, 4.974, 4.713], [0.477, 7.034, 4.5], [0.771, 5.622, 9.219], [1.26, 3.303, 0.855], [8.931, 9.603, 3.484], [4.894, 1.465, 2.015], [3.445, 0.259, 5.649], [3.44, 9.311, 8.032], [9.613, 1.981, 2.272], [8.49, 4.42, 3.306], [0.728, 5.821, 3.352], [5.445, 1.772, 8.471], [3.295, 3.18, 2.238], [0.185, 6.449, 6.099], [6.845, 2.347, 0.826], [5.024, 0.797, 6.319], [3.229, 6.896, 8.792], [0.167, 1.229, 9.441], [5.229, 3.432, 3.772], [3.077, 5.92, 6.408], [2.73, 5.151, 1.056], [8.618, 5.613, 9.189], [2.015, 9.119, 8.946], [2.683, 1.159, 1.073], [3.301, 4.556, 5.321], [3.286, 6.18, 4.741], [0.968, 7.922, 8.508], [8.954, 8.166, 4.341], [7.777, 3.318, 4.368], [0.666, 4.267, 4.099], [8.753, 1.905, 4.643], [2.014, 6.86, 3.832], [4.264, 8.733, 0.938], [6.729, 7.719, 0.022], [0.79, 9.312, 1.512], [1.884, 7.111, 5.64], [6.14, 7.838, 2.398], [9.306, 1.248, 7.022], [7.794, 9.589, 8.42], [1.427, 2.061, 5.561], [2.248, 4.443, 6.712], [2.095, 1.146, 7.765]], "H": [[6.636, 5.455, 4.854], [3.648, 8.103, 1.778], [2.884, 1.937, 8.204], [4.765, 5.811, 7.645], [4.847, 8.833, 3.726], [4.165, 6.667, 1.053], [0.356, 5.984, 2.238], [7.43, 6.519, 7.034], [3.998, 2.73, 5.198], [6.133, 8.559, 7.771], [5.629, 7.784, 5.799], [5.975, 0.439, 5.678], [9.393, 3.967, 6.73], [2.42, 7.663, 3.064], [4.556, 5.428, 0.082], [2.109, 8.191, 6.047], [4.325, 6.6, 4.365], [2.546, 3.774, 7.642], [6.321, 5.162, 6.867], [5.92, 4.957, 9.497], [5.235, 0.686, 8.879], [4.45, 7.357, 7.095], [0.654, 8.13, 1.517], [7.069, 6.356, 3.502], [4.288, 1.116, 5.212], [8.146, 0.22, 0.834], [8.518, 3.729, 8.284], [9.59, 9.26, 4.569], [1.528, 0.178, 6.078], [7.588, 0.346, 6.37], [5.506, 4.522, 3.31], [7.786, 3.976, 5.531], [8.582, 8.384, 3.121], [9.44, 7.943, 8.306], [3.29, 9.265, 4.638], [4.067, 5.023, 2.647], [6.307, 2.137, 5.014], [6.988, 4.309, 2.119]], "N": [[3.48, 8.38, 9.179], [1.561, 0.387, 0.475], [0.172, 0.554, 2.444], [6.376, 1.428, 1.882], [1.52, 4.687, 0.467], [0.633, 1.442, 8.075], [7.956, 4.593, 1.886], [8.009, 4.256, 8.994], [5.732, 8.126, 1.03], [3.127, 4.672, 2.417], [7.908, 0.864, 3.977], [3.977, 0.607, 1.322], [1.662, 6.603, 8.5], [4.387, 2.575, 2.831], [8.548, 0.422, 9.557], [5.962, 4.333, 7.324], [6.885, 8.488, 8.441], [2.196, 0.948, 6.183], [2.382, 2.545, 1.378], [8.033, 0.677, 7.212], [6.034, 2.727, 9.315], [3.722, 6.014, 0.375], [0.063, 1.653, 5.691], [5.781, 8.454, 3.645], [0.002, 2.579, 0.829], [7.778, 7.916, 5.232], [4.182, 9.288, 6.843], [7.709, 6.593, 0.241], [4.514, 3.613, 5.232], [5.157, 2.049, 7.097], [6.458, 2.624, 4.123], [7.025, 6.735, 2.569], [4.015, 6.499, 7.482]]}}, "structure_relaxed_by_dft": {"cubic_cell_side_angstrom": 9.624, "positions_angstrom": {"B": [[7.696, 6.077, 1.532], [6.354, 8.087, 4.924], [9.28, 5.519, 4.689], [1.397, 5.893, 7.071], [6.951, 1.508, 3.212], [9.209, 2.967, 3.488], [0.487, 4.588, 6.057], [8.178, 6.966, 6.267], [5.265, 3.378, 6.585], [8.245, 3.409, 0.749], [6.387, 4.149, 8.779], [1.801, 3.635, 5.18], [2.311, 5.063, 3.718], [7.676, 4.955, 4.707], [0.474, 7.039, 4.496], [0.777, 5.585, 9.148], [1.263, 3.301, 0.858], [8.932, 9.576, 3.476], [4.903, 1.484, 2.019], [3.482, 0.254, 5.649], [3.483, 9.291, 8.012], [9.55, 1.949, 2.235], [8.53, 4.42, 3.306], [0.777, 5.847, 3.29], [5.467, 1.813, 8.487], [3.281, 3.163, 2.292], [0.132, 6.403, 6.068], [6.837, 2.387, 0.832], [5.081, 0.793, 6.327], [3.194, 6.893, 8.823], [0.193, 1.206, 9.44], [5.209, 3.398, 3.819], [3.02, 5.888, 6.442], [2.663, 5.176, 1.103], [8.644, 5.632, 9.163], [2.033, 9.133, 8.947], [2.683, 1.165, 1.089], [3.266, 4.54, 5.316], [3.273, 6.194, 4.781], [0.987, 7.965, 8.407], [8.937, 8.149, 4.372], [7.737, 3.35, 4.308], [0.659, 4.255, 4.023], [8.824, 1.828, 4.634], [2.019, 6.88, 3.811], [4.308, 8.77, 0.913], [6.771, 7.748, 0.019], [0.793, 9.29, 1.5], [1.848, 7.079, 5.663], [6.166, 7.86, 2.387], [9.345, 1.221, 7.015], [7.815, 9.584, 8.402], [1.466, 2.073, 5.584], [2.175, 4.379, 6.713], [2.123, 1.117, 7.765]], "H": [[6.616, 5.458, 4.87], [3.69, 8.129, 1.767], [2.949, 1.856, 8.264], [4.672, 5.695, 7.725], [4.802, 8.775, 3.698], [3.847, 6.861, 1.171], [0.395, 6.018, 2.181], [7.376, 6.534, 7.048], [3.981, 2.714, 5.241], [6.164, 8.522, 7.717], [5.609, 7.764, 5.791], [6.027, 0.428, 5.671], [9.339, 3.908, 6.65], [2.416, 7.697, 3.042], [4.542, 5.618, 0.311], [2.034, 8.145, 6.158], [4.344, 6.599, 4.466], [2.467, 3.661, 7.615], [6.235, 5.217, 6.883], [5.91, 5.049, 9.51], [5.294, 0.717, 8.899], [4.473, 7.243, 7.145], [0.69, 8.104, 1.51], [7.175, 6.445, 3.504], [4.327, 1.1, 5.181], [8.152, 0.206, 0.815], [8.465, 3.75, 8.25], [9.607, 9.237, 4.551], [1.589, 0.169, 6.065], [7.597, 0.368, 6.365], [5.5, 4.475, 3.324], [7.811, 3.93, 5.519], [8.576, 8.37, 3.123], [9.503, 8.007, 8.006], [3.286, 9.211, 4.673], [4.077, 5.013, 2.639], [6.313, 2.069, 5.03], [7.031, 4.387, 2.088]], "N": [[3.475, 8.402, 9.172], [1.57, 0.388, 0.479], [0.155, 0.521, 2.426], [6.385, 1.471, 1.888], [1.521, 4.666, 0.445], [0.671, 1.419, 8.07], [8.014, 4.63, 1.874], [7.997, 4.267, 9.002], [5.773, 8.152, 1.022], [3.136, 4.653, 2.425], [7.927, 0.848, 3.99], [3.992, 0.627, 1.301], [1.642, 6.646, 8.52], [4.373, 2.539, 2.883], [8.594, 0.364, 9.546], [5.93, 4.364, 7.339], [6.891, 8.507, 8.421], [2.246, 0.95, 6.194], [2.378, 2.538, 1.414], [8.053, 0.695, 7.206], [5.994, 2.794, 9.344], [3.626, 6.103, 0.471], [0.1, 1.606, 5.679], [5.766, 8.461, 3.634], [9.621, 2.581, 0.82], [7.745, 7.902, 5.226], [4.236, 9.301, 6.842], [7.781, 6.639, 0.229], [4.505, 3.595, 5.249], [5.202, 2.047, 7.094], [6.45, 2.583, 4.153], [7.092, 6.785, 2.559], [3.971, 6.433, 7.542]]}}, "run_times": ["melt and quenches on learned NEPs in LAMMPS, and an anneal on PET-MAD-S 1.6, 6 runs (124 to 128 atoms): 4,509 to 8,427 s each on 4 vCPUs (AMD EPYC, Intel Xeon).", "r²SCAN+rVV10 relaxation in VASP, 6 runs (124 to 128 atoms): 323 to 902 s each on 16 vCPUs (AMD EPYC, Intel Xeon).", "r²SCAN response to a field in VASP, 4 runs (124 to 128 atoms): 588 to 1,208 s each on 16 vCPUs (AMD EPYC).", "r²SCAN+rVV10 force constants in VASP, 3 runs (126 to 128 atoms): 533 to 1,101 s each on 16 vCPUs (AMD EPYC).", "r²SCAN+rVV10 elastic constants in VASP, 5 runs (124 to 128 atoms): 646 to 1,423 s each on 16 vCPUs (AMD EPYC).", "HSE06 levels in VASP, 4 runs (124 to 128 atoms): 36 to 88 s each on 16 vCPUs (AMD EPYC, Intel Xeon).", "r²SCAN optical spectrum in VASP, 4 runs (124 to 128 atoms): 302 to 369 s each on 16 vCPUs (AMD EPYC, Intel Xeon).", "r²SCAN+rVV10 force constants in VASP, with no result: 423 s on 16 vCPUs (Intel Xeon).", "r²SCAN+rVV10 elastic constants in VASP, with no result: 490 s on 16 vCPUs (AMD EPYC)."]}